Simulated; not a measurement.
{"formula": "Cs2MgInSb2", "space_group": "Ibam", "property": "Mössbauer parameters", "of": {"nucleus": "121Sb"}, "method": {"name": "r²SCAN+rVV10", "program": "dft", "known_error": "In our tests its isomer shifts missed 16 measured ones by 0.5 mm/s on average, and its quadrupole couplings missed 83 measured ones of various elements, three of them Sb's, by 10% in the median."}, "notes": ["The parameters are for atoms at rest. Velocities are for the γ ray of 37.13 keV. The coupling is eQVzz, for the ground level's tabulated quadrupole moment Q of −543 mb (Stone, IAEA, INDC(NDS)-0833, 2021).", "The isomer shift is against InSb, from the density at the nucleus by a straight line that is fitted to the measured shifts of 16 sites. In our tests that line put InSb itself at +0.47 mm/s, and not at zero. How well it ranks similar crystals hasn't been tested.", "Spin–orbit coupling is left out, which can move the gradients at and beside In and Sb. In our tests it moved some heavy elements' by next to nothing, and Bi's in Bi₂Se₃ by over half.", "Where the asymmetry is near 1, the signs and Vzz's axis say little."], "structure": {"cell": {"a": 7.242, "b": 17.13, "c": 7.262}, "sites": [["Cs", "8j", 0.238, 0.3258, 0], ["Mg", "4a", 0, 0, 0.25], ["In", "4b", 0.5, 0, 0.25], ["Sb", "8j", 0.236, 0.0908, 0]], "relaxed_in": "r²SCAN+rVV10", "starting_structure": "a calculated one from the Alexandria database"}, "values": {"sites": {"Sb": {"isomer_shift_mm_per_s": 0.41, "quadrupole_coupling_mm_per_s": -7.04, "Vzz_1e21_V_per_m2": 16.0, "asymmetry": 0.88, "Vzz_axis": "at 79° to its shortest bond (to Mg)"}}}, "ground_state": {"method": "r²SCAN+rVV10", "program": "dft", "energy_above_hull_meV_per_atom": 59, "magnetic_order": "none"}, "notes_on_the_results": {"notes": ["By Löwdin's projections, Sb's valence shell holds 1.62 s and 3.99 p electrons, of which the p orbital along the axis of Vzz holds 1.17 electrons, and the two across it 1.41 each on average. These counts move charge from anions to cations, so they compare only between sites with like neighbours, and to about 0.03 electron. In our tests such counts followed large changes of a gradient, but not always those of about 10%. In a few test crystals an s electron was worth about −19 mm/s of shift, and a p electron +1."]}, "run_times": {"this_property": ["r²SCAN+rVV10 single point with electric field gradients, 2 runs (12 atoms): 31 s (480 k-points) and 57 s (200 k-points) on 16 vCPUs (Intel Xeon).", "r²SCAN+rVV10 single point (12 atoms, 200 k-points): 18 s on 16 vCPUs (Intel Xeon).", "Together these used 28 vCPU-minutes."]}}